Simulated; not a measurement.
{"formula": "Sc4Ti2Si3N3", "space_group": "C2/c", "property": "relaxed structure and formation energy", "method": {"name": "r²SCAN", "program": "dft", "known_error": "On compounds other than oxides and halides in our tests, it missed measured formation enthalpies by 0.06 eV per atom and volumes by 1.6% on average. Its competing phases and elements may have used any of our builds. Put on one zero, their energies agreed within 0.13 meV per atom in nine of ten, but about one magnetic run in fifty ended in another state."}, "notes": ["A learned potential took the relaxation's first steps, and DFT finished it. No distortion of lower symmetry was looked for, except any that an order of spins or orbitals brings, so the crystal may be unstable against one.", "The hull is built from a list of measured and predicted phases of these elements, in the same method. Most of those were relaxed by a learned potential and then loosely by DFT, which in a few left the potential's cell as it was.", "In our tests the cohesive energies of 22 transition metals missed by 0.4 eV per atom on average, and a compound carries its elements' errors in proportion.", "The states at the Fermi level are averaged over about 0.1 eV.", "A label such as Sc1 counts that element's sites, in the structure's order.", "Our list of phases has no other structure of this formula, so none was compared."], "structure": {"cell": {"a": 9.479, "b": 5.484, "c": 13.4, "beta": 103.69}, "sites": [["Sc", "8f", 0.1158, 0.0794, 0.0966], ["Sc", "8f", 0.2157, 0.0855, 0.4034], ["Ti", "8f", 0.0581, 0.4153, 0.92], ["Si", "4e", 0, 0.8489, 0.25], ["Si", "8f", 0.1331, 0.4512, 0.2493], ["N", "4c", 0.25, 0.25, 0], ["N", "8f", 0.0817, 0.2549, 0.4999]], "relaxed_in": "r²SCAN", "before_relaxation": {"source": "a calculated one from the Open Quantum Materials Database", "space_group": "C2/c", "cell": {"a": 9.456, "b": 5.473, "c": 13.458, "beta": 103.62}, "sites": [["Sc", "8f", 0.1161, 0.08, 0.0965], ["Sc", "8f", 0.2158, 0.0849, 0.4034], ["Ti", "8f", 0.0575, 0.4158, 0.9193], ["Si", "4e", 0, 0.8517, 0.25], ["Si", "8f", 0.135, 0.4473, 0.2495], ["N", "4c", 0.25, 0.25, 0], ["N", "8f", 0.082, 0.2536, 0.5]]}}, "values": {"formation_energy_eV_per_atom": -1.368, "energy_above_hull_meV_per_atom": 132, "cohesive_energy_eV_per_atom": 5.86, "band_gap_eV": 0.0, "states_at_fermi_level_per_eV_per_atom": 0.31, "unenhanced_sommerfeld_coefficient_mJ_per_K2_per_mol_of_atoms": 0.72, "density_g_per_cm3": 3.94, "volume_Å3_per_atom": 14.1, "magnetic_order": "none", "dimensions_of_bonding": 3, "is_polar": false, "nearest_neighbours_Å": {"Ti–N": 2.09, "Sc–N": 2.22, "Si–Si": 2.52}, "neighbours": {"Sc1 and Sc2": "3 N at 2.22 to 2.23 Å, 3 Si at 2.85 to 2.87 Å, 4 Ti at 2.94 to 3.21 Å and 5 Sc at 3.09 to 3.20 Å", "Ti": "3 N at 2.09 Å, 3 Si (1 at 2.64 and 2 at 2.65 Å), 1 Ti at 2.79 Å and 8 Sc at 2.94 to 3.21 Å", "Si1 and Si2": "2 Si at 2.52 to 2.53 Å, 2 Ti at 2.64 to 2.65 Å and 4 Sc at 2.85 to 2.87 Å", "N1": "2 Ti at 2.09 Å and 4 Sc (2 at 2.22 and 2 at 2.23 Å) [NTi₂Sc₄ octahedron, angles 86 to 94°]", "N2": "2 Ti at 2.09 Å and 4 Sc (2 at 2.22 and 2 at 2.23 Å) [NTi₂Sc₄ octahedron, angles 84 to 96°]"}, "lowest_mixture_of_other_formulas": [{"formula": "ScN", "space_group": "Fm-3m", "share_of_atoms": 0.5, "formation_energy_eV_per_atom": -2.18, "structure_is_from": "the Materials Project"}, {"formula": "TiSi", "space_group": "Pnma", "share_of_atoms": 0.333, "formation_energy_eV_per_atom": -0.796, "structure_is_from": "the Materials Project"}, {"formula": "ScSi", "space_group": "Cmcm", "share_of_atoms": 0.167, "formation_energy_eV_per_atom": -0.87, "structure_is_from": "the Materials Project"}], "energy_above_that_mixture_meV_per_atom": 132}, "notes_on_the_results": {"notes": ["Through its 3 N, each Sc shares edges with 2 Sc and 1 Ti, and corners with 5 Sc (Sc–N–Sc 90 to 180°) and 4 Ti. Through its 3 N, Ti shares edges with 2 Sc and 1 Ti, and corners with 8 Sc and 1 Ti (Ti–N–Ti 180°). That count leaves out Si.", "The formation energy is relative to hcp Sc (ferromagnetic in r²SCAN, unlike the real metal; the moments lower that metal by about 40 meV per Sc atom), ω-Ti (lower in r²SCAN than its usual form), diamond Si and N₂ molecules.", "No lower state came from starting with parallel or opposed spins."]}, "run_times": {"relaxation_and_ground_state": ["The learned potential PET-MAD, first guess at the structure, which DFT may not use (24 atoms): 15 s on 4 vCPUs (AMD EPYC).", "r²SCAN single point, 14 runs: from 7 s (24 atoms, 120 k-points, light settings) to 76 s (48 atoms, 60 k-points, spin-polarised, light settings) on 16 vCPUs, summing to 5.3 min.", "r²SCAN relaxation (24 atoms, 120 k-points, 5 steps): 37 s on 16 vCPUs (Intel Xeon).", "r²SCAN single point with band energies (24 atoms, 147 k-points, bands at 215 k-points): 63 s on 16 vCPUs (Intel Xeon).", "Together these used 1.9 vCPU-hours."]}}